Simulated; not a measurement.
{"material": "amorphous Zn₃₆Sn₃₀Ga₂₉In₅ oxide", "family": "amorphous oxide semiconductors", "design": {"base": "Zn", "second": "Sn", "second_percent": 30, "third": "In", "third_percent": 5, "fourth": "Ga", "fourth_percent": 29}, "nominal_atomic_percent": {"Ga": 11.74, "In": 2.02, "O": 59.51, "Sn": 12.15, "Zn": 14.57}, "method": "One cell of this glass, which learned potentials quenched from the melt and DFT then relaxed. One cell's values scatter about the glass's. Springs kept the hot anions from pairing. So fast a quench leaves more disorder than a real glass has, and the composition may really crystallise or unmix. VASP then calculated the cells in r²SCAN+rVV10 at one k-point, without spin. A cell counts as relaxed if no force is over 0.15 eV/Å. A learned potential proposes how the ions follow a strain or a field, and directions in which it slides are pinned. That can leave one cell's modulus a fifth too high. The moduli are Voigt's averages, an upper bound. Neighbours are counted within 1.32 times the cation's usual distance to its three nearest anions, and their means are over the cations. The mean bond length averages each kind of bond's median. The formation energy is from the elements' crystals and molecules, whose runs had their own cutoff and k-meshes, with no correction. The electrons' responses are plain r²SCAN's. ε∞ is from our DFT code, by perturbation theory on a 3×3×3 mesh, with the cells as VASP had relaxed them. The ions' part of κ is VASP's, with Born charges from a finite field at one k-point. The spectrum is VASP's, of independent electrons on a 3×3×3 mesh, with the empty bands raised by HSE06's shift. Tauc's line is fitted where α is 30,000 to 200,000 per cm, and no gap is given where it ends well below the cells' lowest transitions. The index is at 633 nm, from our DFT code's ε∞, with that spectrum's dispersion.", "check_against_measurements": {"summary": "Against measurements on dense films and bulk glasses of oxides and oxynitrides, this method's mean error, and its root-mean-square error in a change, were: density 1% low and 5% (45 cases); Young's modulus 18% low and 21% (29 cases); index 1% high and 3% (34 cases); dielectric constant κ 3% low and 37% (76 cases); Tauc gap 13% low and 23% (31 cases, and 1 with no value). Over amorphous materials of all sorts, they were 1% high and 2% for 50 bond lengths, and 1% high and 13% for 53 coordination numbers. No formation energy or thermal conductivity was compared. Those cases had ε∞ from VASP's finite field at one k-point, so the index and κ with our DFT code's ε∞ haven't been compared with measurements.", "properties": {"density": {"bar": "met", "least_change_taken_as_resolved": "12%"}, "Young's modulus": {"bar": "missed, with an error in a change of 21% (23% among films), against a bar of 11% and 64% for predicting no change", "least_change_taken_as_resolved": "26%"}, "refractive index": {"bar": "missed, with an error in a change of 4.1% among films, against a bar of 3.5% and 19% for predicting no change", "least_change_taken_as_resolved": "7%"}, "dielectric constant κ": {"bar": "missed, with an error in a change of 37% (45% among films), against a bar of 15% and 90% for predicting no change", "least_change_taken_as_resolved": "57%"}, "mean bond length": {"bar": "missed, with an error in a change of 2.7% among films, against a bar of 2% and 22% for predicting no change", "least_change_taken_as_resolved": "4%"}, "mean coordination number": {"bar": "missed, with an error in a change of 13% (15% among films), against a bar of 10% and 69% for predicting no change", "least_change_taken_as_resolved": "17%"}}}, "atoms_in_the_cell": {"Ga": 12, "In": 2, "O": 62, "Sn": 13, "Zn": 15}, "density_g_per_cm3": 6.018, "youngs_modulus_gpa": 111.094, "mean_coordination": 5.024, "mean_bond_length_angstrom": 2.003, "formation_energy_ev_per_atom": -1.789, "static_dielectric_constant": 13.596, "refractive_index": 2.065, "bulk_modulus_gpa": 96.644, "shear_modulus_gpa": 42.454, "electronic_dielectric_constant": 4.074, "hse06_gap_between_levels_at_gamma_ev": 2.589, "failures": [], "structure_from_the_learned_potential": {"cubic_cell_side_angstrom": 10.842, "positions_angstrom": {"Ga": [[4.971, 4.913, 7.8], [1.885, 0.3, 4.847], [8.802, 0.353, 5.313], [3.084, 7.416, 4.579], [7.284, 3.134, 6.425], [4.111, 6.985, 10.032], [6.92, 7.418, 8.489], [1.116, 6.864, 7.259], [0.232, 5.599, 4.548], [7.845, 0.671, 8.42], [7.171, 10.624, 3.06], [2.094, 0.924, 8.235]], "In": [[5.302, 4.661, 1.507], [7.956, 3.817, 9.461]], "O": [[9.766, 2.938, 2.309], [8.531, 10.029, 9.194], [6.946, 9.884, 1.234], [0.401, 3.905, 5.156], [1.0, 3.404, 10.542], [1.997, 3.118, 2.432], [8.927, 10.732, 3.527], [6.886, 10.809, 5.129], [4.806, 8.564, 10.613], [8.717, 7.658, 1.693], [3.54, 1.237, 4.625], [6.53, 4.925, 6.538], [5.798, 2.77, 5.216], [10.608, 6.681, 5.946], [6.98, 3.741, 0.633], [10.453, 7.914, 10.586], [3.901, 4.678, 6.24], [8.222, 1.769, 9.999], [3.321, 4.274, 8.722], [6.885, 1.545, 2.547], [9.626, 9.516, 5.847], [9.164, 5.139, 10.589], [5.592, 0.737, 10.023], [8.54, 6.616, 7.949], [7.417, 7.659, 10.204], [3.599, 7.762, 2.456], [2.638, 7.394, 6.466], [5.251, 6.603, 8.602], [4.918, 6.997, 4.915], [5.936, 3.763, 8.925], [0.616, 5.516, 8.43], [0.998, 5.671, 1.023], [1.738, 10.664, 6.659], [8.575, 2.416, 5.173], [2.333, 7.155, 9.568], [1.853, 6.193, 3.913], [0.605, 8.654, 2.619], [3.725, 5.514, 0.304], [0.183, 1.268, 5.003], [2.97, 1.385, 9.973], [2.662, 9.285, 4.454], [9.924, 5.879, 3.146], [4.531, 2.584, 1.26], [5.986, 9.214, 3.457], [2.957, 9.808, 8.807], [0.543, 0.065, 9.122], [4.248, 10.367, 1.675], [4.753, 9.864, 6.305], [1.134, 2.475, 7.581], [3.763, 1.661, 7.407], [2.095, 9.681, 0.44], [7.09, 8.604, 7.112], [7.719, 7.492, 4.819], [9.843, 10.482, 0.8], [1.476, 0.335, 2.948], [8.812, 3.56, 7.548], [0.265, 8.349, 8.01], [9.325, 0.884, 7.164], [6.197, 6.598, 1.666], [4.177, 4.493, 3.268], [6.608, 1.534, 7.394], [6.97, 4.695, 3.512]], "Sn": [[8.95, 7.76, 6.352], [6.388, 1.799, 0.675], [10.664, 7.138, 1.718], [1.189, 8.959, 9.686], [5.118, 1.001, 5.956], [6.082, 8.67, 5.361], [2.484, 9.476, 2.436], [5.386, 4.865, 4.849], [8.515, 9.146, 0.168], [10.316, 2.633, 6.445], [3.905, 10.459, 10.503], [5.382, 8.479, 1.726], [1.927, 5.076, 9.938]], "Zn": [[2.4, 5.081, 2.433], [3.064, 9.21, 6.913], [0.403, 2.533, 3.469], [9.971, 0.815, 10.173], [9.927, 6.427, 9.271], [10.719, 10.223, 7.27], [2.639, 3.462, 6.947], [2.41, 2.419, 0.665], [8.102, 3.034, 3.284], [4.622, 2.34, 9.033], [10.521, 10.478, 2.592], [7.957, 6.37, 3.292], [10.445, 4.005, 0.937], [7.773, 6.195, 0.597], [3.753, 2.439, 3.154]]}}, "structure_relaxed_by_dft": {"cubic_cell_side_angstrom": 10.813, "positions_angstrom": {"Ga": [[4.953, 4.912, 7.773], [1.872, 0.294, 4.839], [8.803, 0.356, 5.294], [3.078, 7.392, 4.554], [7.262, 3.136, 6.411], [4.081, 6.964, 10.013], [6.894, 7.418, 8.483], [1.116, 6.823, 7.245], [0.236, 5.564, 4.532], [7.808, 0.652, 8.401], [7.147, 10.607, 3.061], [2.094, 0.917, 8.209]], "In": [[5.299, 4.634, 1.5], [7.943, 3.82, 9.436]], "O": [[9.738, 2.902, 2.307], [8.497, 9.969, 9.156], [6.933, 9.89, 1.214], [0.443, 3.875, 5.153], [0.969, 3.356, 10.509], [1.994, 3.12, 2.425], [8.909, 10.696, 3.508], [6.868, 10.789, 5.112], [4.799, 8.547, 10.572], [8.692, 7.651, 1.709], [3.525, 1.239, 4.619], [6.517, 4.93, 6.512], [5.779, 2.772, 5.18], [10.569, 6.636, 5.936], [6.978, 3.728, 0.626], [10.421, 7.907, 10.573], [3.878, 4.671, 6.212], [8.198, 1.763, 9.973], [3.308, 4.249, 8.706], [6.859, 1.56, 2.551], [9.615, 9.482, 5.822], [9.151, 5.128, 10.573], [5.591, 0.733, 9.97], [8.501, 6.583, 7.941], [7.4, 7.638, 10.199], [3.592, 7.742, 2.437], [2.635, 7.357, 6.442], [5.221, 6.599, 8.576], [4.911, 6.979, 4.9], [5.927, 3.763, 8.899], [0.599, 5.47, 8.41], [0.981, 5.649, 0.998], [1.725, 10.62, 6.648], [8.558, 2.428, 5.159], [2.303, 7.128, 9.536], [1.837, 6.186, 3.869], [0.611, 8.642, 2.613], [3.695, 5.489, 0.323], [0.156, 1.242, 4.997], [2.961, 1.378, 9.954], [2.659, 9.267, 4.442], [9.89, 5.836, 3.129], [4.532, 2.567, 1.243], [5.981, 9.173, 3.444], [2.955, 9.773, 8.783], [0.543, 0.059, 9.106], [4.252, 10.354, 1.672], [4.738, 9.841, 6.291], [1.123, 2.465, 7.57], [3.755, 1.665, 7.391], [2.106, 9.655, 0.439], [7.077, 8.607, 7.105], [7.701, 7.465, 4.824], [9.826, 10.479, 0.787], [1.486, 0.36, 2.922], [8.797, 3.563, 7.538], [0.243, 8.309, 7.993], [9.296, 0.882, 7.16], [6.171, 6.576, 1.656], [4.165, 4.485, 3.25], [6.585, 1.537, 7.368], [6.946, 4.69, 3.481]], "Sn": [[8.933, 7.739, 6.354], [6.39, 1.775, 0.667], [10.64, 7.119, 1.728], [1.181, 8.936, 9.667], [5.105, 1.007, 5.942], [6.068, 8.651, 5.353], [2.488, 9.464, 2.426], [5.37, 4.859, 4.827], [8.508, 9.13, 0.172], [10.285, 2.632, 6.439], [3.911, 10.435, 10.466], [5.38, 8.456, 1.709], [1.901, 5.036, 9.918]], "Zn": [[2.419, 5.092, 2.381], [3.057, 9.173, 6.896], [0.416, 2.513, 3.461], [9.967, 0.864, 10.148], [9.901, 6.422, 9.253], [10.678, 10.196, 7.267], [2.619, 3.451, 6.912], [2.385, 2.387, 0.681], [8.078, 3.035, 3.274], [4.576, 2.374, 9.04], [10.501, 10.471, 2.577], [7.936, 6.367, 3.284], [10.41, 3.987, 0.953], [7.757, 6.168, 0.608], [3.747, 2.434, 3.147]]}}, "run_times": ["r²SCAN response to a field in our DFT code, 4 runs (99 to 104 atoms): 28 to 36 s each on one H100."]}